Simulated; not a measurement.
{"formula": "RhI2Cl", "space_group": "C2/m", "property": "spin–orbit splittings at the band edges", "method": {"name": "r²SCAN with spin–orbit coupling", "program": "dft", "known_error": "In our tests on 11 semiconductors with no atom heavier than tellurium, r²SCAN's split-off energies were typically 5% under the measured ones (in Carrier and Wei, arXiv:cond-mat/0403409), while its gaps are usually too narrow, and its spin splittings have had only one test against measurement (Sakano et al., arXiv:1205.3005)."}, "notes": ["The bands, and so the gap, were made self-consistent with spin–orbit coupling, with no atom moved.", "The crystal has an inversion, which with time reversal keeps every level twofold, so no band's spins are split.", "Coordinates of k are in the reciprocal axes of the conventional cell."], "caution": "The crystal's structure or ground state is in some doubt; see the notes after the results.", "structure": {"cell": {"a": 6.677, "b": 11.107, "c": 6.715, "beta": 108.03}, "sites": [["Rh", "4g", 0, 0.1604, 0], ["I", "8j", 0.2431, 0.3259, 0.2334], ["Cl", "4i", 0.2001, 0, 0.211]], "relaxed_in": "r²SCAN+rVV10", "starting_structure": "a calculated one, made by putting other elements into a structure from the Materials Project or the Crystallography Open Database and relaxing it with the learned potential PET-OMat"}, "values": {"r²SCAN_gap_without_the_coupling_eV": 1.05, "r²SCAN_gap_with_the_coupling_eV": 1.05, "valence_top_at": "near k = (0.22, 1, −0.21)", "conduction_bottom_at": "near k = (0.08, 1, 0.4)", "valence_spin_splitting_meV": 0, "valence_spin_splitting_coefficient_α_eV_Å": 0, "conduction_spin_splitting_meV": 0, "conduction_spin_splitting_coefficient_α_eV_Å": 0}, "ground_state": {"method": "r²SCAN+rVV10", "program": "dft", "energy_above_hull_meV_per_atom": 13, "magnetic_order": "none"}, "notes_on_the_results": {"notes": ["Without the coupling, neither edge is a threefold level that lies clear of the other bands, so no split-off energy is given.", "The remaining notes are on the crystal's structure and ground state.", "In our tests on compounds of Rh, Ir, Pd, Pt or Au with oxygen or a halogen, so narrow a gap in r²SCAN+rVV10 was typically 45 to 65% narrower than HSE06's, which may itself be too wide."]}, "run_times": {"this_property": ["r²SCAN single point, 2 runs (8 atoms): 10 s (36 k-points) and 23 s (180 k-points) on 4 vCPUs (Intel Xeon).", "r²SCAN single point with band energies, 3 runs (8 atoms, 36 k-points): from 15 s (bands at 25 k-points) to 34 s (bands at 89 k-points) on 4 vCPUs (Intel Xeon), summing to 69 s.", "r²SCAN+SOC single point with band energies (8 atoms, 36 k-points, with a search for the band edges over many further k-points): 7 s on 16 vCPUs (AMD EPYC).", "Together these used 8.7 vCPU-minutes."]}}